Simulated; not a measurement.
{"formula": "MgTl", "space_group": "Pm-3m", "property": "Bader charges", "method": {"name": "r²SCAN, with Bader's analysis of the density", "program": "our DFT code", "known_error": "In our tests on over 100 crystals, our DFT code's and VASP's mean charges of an element differed by 0.01 e in the median, and by about 0.3 e at most, in perchlorates, where our DFT code's match a calculation with all the electrons."}, "notes": ["A Bader charge is not an oxidation state: in a salt it's usually smaller, and in an alloy it also counts how the atoms share the space.", "Our own script averages the atoms' charges, and gives any maximum of the density on a bond between two like atoms of a non-metal or metalloid to those atoms.", "Electrons between the atoms, as in an electride, count as an atom's unless the density has a maximum there.", "The values leave out spin–orbit coupling."], "structure": {"cell": {"a": 3.631}, "sites": [["Mg", "1a", 0, 0, 0], ["Tl", "1b", 0.5, 0.5, 0.5]], "relaxed_in": "r²SCAN", "starting_structure": "a measured one from the Crystallography Open Database"}, "values": {"mean_charges_e": {"Mg": 1.43, "Tl": -1.43}, "mean_basin_volumes_Å3": {"Mg": 8.6, "Tl": 39.2}}, "ground_state": {"method": "r²SCAN", "program": "our DFT code", "energy_above_hull_meV_per_atom": 12, "magnetic_order": "none"}, "run_times": {"this_property": ["Our DFT code, r²SCAN single point with Bader charges (2 atoms, 4,394 k-points): 5 s on 4 vCPUs (AMD EPYC)."]}}